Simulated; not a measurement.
{"formula": "La5IrS4", "space_group": "I4/m", "property": "optical response and colour of a metal", "method": {"name": "r²SCAN+rVV10", "program": "dft", "known_error": "In our tests on 21 metals, its reflectance near 633 nm missed the measured one by 4 percentage points in the median, but by 19 to 28 in copper, TiN and AuAl₂, and in an earlier test by 38 in VN."}, "notes": ["The spectrum is that of independent particles, without local fields or spin–orbit coupling. The free electrons' damping isn't calculated, but taken as 0.1 eV. The transitions between bands are smeared by 0.1 eV, and their lifetimes, which would smooth peaks and dips, are left out.", "A reflectance is a flat surface's at normal incidence, and the colour is that of its mirror reflection in daylight. They and ε are means over polarisations. The film is free-standing and has that mean ε, and the sunlight is AM1.5G. The sphere is far smaller than the wavelength, and a value for a range is a mean over photon energy. The dip is the lowest clear local minimum from 390 to 750 nm, and its place is only rough.", "r²SCAN+rVV10 misplaces the f levels of La, so the transitions from or to them are unreliable.", "The lowest plasmon is taken as the first energy at which ε₁ rises through zero with an ε₂ under 2, or under 5 if that zero is sharp. The strongest peak of energy loss can lie far higher. Over 8 eV ε₁ often grazes zero, so the plasmon can be many eV wide, and another zero could have counted. Its energy hasn't been tested against measurement."], "caution": "The crystal's structure or ground state is in some doubt; see the notes after the results.", "structure": {"cell": {"a": 9.303, "c": 5.975}, "sites": [["La", "2a", 0, 0, 0], ["La", "8h", 0.209, 0.402, 0], ["Ir", "2b", 0, 0, 0.5], ["S", "8h", 0.0964, 0.6958, 0]], "relaxed_in": "r²SCAN+rVV10", "starting_structure": "a guess, made by putting other elements into another crystal's structure, and relaxing or resizing it with learned potentials"}, "values": {"unscreened_plasma_energy_of_free_electrons_eV": 2.36, "least_unscreened_plasma_energy_over_polarisations_eV": 2.17, "polarisation_of_plasmon_and_onset": "along c", "lowest_plasmon_eV": 11.57, "interband_onset_eV": null, "reflectance_percent": {"450 nm": 30, "550 nm": 17, "633 nm": 25, "650 nm": 30}, "permittivity_at_633_nm": {"ε1": 0.43, "ε2": 4.4}, "dip_in_reflectance": {"wavelength_nm": 550, "reflectance_percent": 17}, "interband_ε2": {"0.5 eV": 24, "0.75 eV": 27, "1 eV": 22, "1.25 eV": 12, "1.5 eV": 7.7, "2 eV": 3.9, "3 eV": 8.9, "5 eV": 6.2}, "colour_CIELAB": {"L*": 52, "a*": 11, "b*": -15, "C*": 19}, "sunlight_absorbed_by_an_opaque_piece_percent": 60, "daylight_through_a_10_nm_film_percent": 69, "width_of_hyperbolic_range_eV": 0.0, "absorption_of_a_small_sphere_in_water_um2_per_um3": {"400 to 700 nm": 16, "700 to 1350 nm": 13}, "mean_interband_ε2_from_800_to_2500_nm": 18}, "ground_state": {"method": "r²SCAN+rVV10", "program": "dft", "energy_above_hull_meV_per_atom": 23, "magnetic_order": "none"}, "notes_on_the_results": {"notes": ["The free electrons' plasma energy is 2.36 eV (2.2 across c and 2.7 along c). The plasmon is given for light polarised along c, where the crystal conducts best. That polarisation's ε₁ first rises through zero at 0.71 eV, but with an ε₂ of 24 that is too damped to count as a plasmon. The lowest zero that is sharp, or has little loss, is the plasmon at 11.57 eV.", "Up to 8 eV, the mean ε₂ of the transitions between bands has local peaks of 8.9 at 3.0 eV, 7.5 at 4.6 eV and 9.8 at 5.9 eV. For light polarised along c, the ε₂ of the transitions between bands is already over 1 at 0.3 eV, the lowest energy that is looked at, so no onset is given. A clear window, in which it stays under 1 just above the plasmon, is looked for only where the plasmon lies under 5 eV.", "At 633 nm, by axis, ε is 1.2 + 3.1i across c and −1.1 + 6.9i along c. Depending on the polarisation, it reflects 18% across c and 40% along c, a contrast of 22 points.", "Between 0.5 and 5 eV, a small sphere of it in water absorbs with its most prominent peak at 1.82 eV, where its cross-section for each volume is 27 μm² per μm³ and ε is −0.83 + 4.4i for the polarisation that absorbs most. By 5 eV that cross-section has risen further, to 40. The sphere's plasmon needs ε₁ near −3.5 and a small ε₂.", "From 6.81 eV to 7.59 eV, ε₁ is negative for one polarisation and positive for another, and that is the widest of several such stretches. But to count as hyperbolic it has to be larger in size than ε₂ in both, and no such range is 0.05 eV wide. Within that stretch it comes nearest at 7.44 eV, where ε is −1.1 + 5.3i across c and 0.36 + 5.9i along c.", "The remaining notes are on the crystal's structure and ground state.", "Learned potentials relaxed some other structures of this formula and put them higher, and DFT didn't calculate them, so one may still be lower."]}, "run_times": {"this_property": ["r²SCAN+rVV10 single point with independent-particle optics (10 atoms, 256 k-points, 128-point k-mesh for the optics, 186 bands, k·p interpolation between the k-points): 3.0 min on 4 vCPUs (Intel Xeon)."]}}